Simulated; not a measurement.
{"series": "On fluorides and fluorinated surfaces, HI hands one I to a metal atom, and leaves with one of the surface's halogen atoms", "what_changes": "the surface", "about": "These values are gathered from the members' own records, and the series may have further members that aren't given here. A pair of members is compared in the methods that have both. The methods disagree on it if two put it in opposite orders, each by more than any stated margin, and it's otherwise too close to tell if one is within that margin. Signs are counted likewise. A percentage is null where the mean size is within the margin. Agreement between methods doesn't show that they're right.", "quantities": [{"quantity": "the barrier from the lowest earlier minimum on the surface to the saddle, in eV", "methods_and_checks": [{"for": ["GaF₃(01-12) at its fivefold site", "HfF₄(100)", "InF₃(01-12)", "LaF₃(0001)", "LiF(100)", "ScF₃(100) at its fivefold site", "amorphous AlOF", "amorphous Al₂O₃ with 7.2 F per nm²", "amorphous HfF₄", "amorphous HfO₂ with 6.7 F per nm²", "fluorinated bixbyite In₂O₃(111), with 3.4 F per nm²", "fluorinated monoclinic HfO₂(-111), with 18.3 F per nm²", "fluorinated monoclinic ZrO₂(-111), with 18.0 F per nm²", "fluorinated wurtzite ZnO(10-10), with 11.9 F per nm²", "fluorinated α-Al₂O₃(0001), with 10.2 F per nm²", "fluorinated α-Al₂O₃(0001), with 15.3 F per nm²", "fluorinated β-Ga₂O₃(010), with 11.6 F per nm²", "α-AlF₃(01-12) at its fivefold site", "α-AlF₃(01-12) at its sixfold site", "α-AlF₃(01-12) with one added AlF₃ unit", "α-AlF₃(11-20)", "β-ZrF₄(100)", "β-ZrF₄(100) with one added ZrF₄ unit"], "about": "A model of a step in thermal atomic layer etching. Materials and reagents are varied systematically, so this pair needn't be a known or workable etch. A star marks what is bound to the surface. Each gas is the one written molecule, though some would condense or form dimers, as those of Al and Ga do strongly. Plane-wave PAW DFT on slabs in the DFT code, with no zero-point terms. A learned potential proposed the structures, r²SCAN+rVV10 converged them, and any other method is a single point on those. This sort missed our check against the temperatures at which chlorosilanes begin to exchange Cl for F on fluoride powders, which tests only an order. Over 14 cases, the path's highest point over the free reagent in r²SCAN+rVV10 put 16 of 22 like pairs (73%) in the measured order, where the mark was 75% and chance gives 50%. No other reagent or sort of surface was tested. Si(CH₃)₄, which doesn't react, lay above SiCl₄ on 5 of the 5 fluorides that have both values, where the mark was 5 of 6. No single step's measured barrier was found. RPBE has no dispersion term, so can put a state that dispersion binds, as it does a large adsorbed molecule, far too high. The methods' agreement is therefore also counted without it. A search with twice the effort and another seed led DFT to a highest saddle or a product over 0.1 eV lower in 8 of 28 repeated cases (by up to 1.19 eV), and to another sort of outcome in 3. On bare oxides alone, it found a lower one in 4 of 7. "}, {"for": ["amorphous SiO₂ with 4.1 F per nm²", "α-cristobalite SiO₂(101) with 4.9 F per nm²"], "about": "A model of a step in thermal atomic layer etching. Materials and reagents are varied systematically, so this pair needn't be a known or workable etch. A star marks what is bound to the surface. Each gas is the one written molecule, though some would condense or form dimers, as those of Al and Ga do strongly. Plane-wave PAW DFT on slabs in the DFT code, with no zero-point terms. A learned potential proposed the structures, r²SCAN+rVV10 converged them, and any other method is a single point on those. This sort missed our check against the temperatures at which chlorosilanes begin to exchange Cl for F on fluoride powders, which tests only an order. Over 14 cases, the path's highest point over the free reagent in r²SCAN+rVV10 put 16 of 22 like pairs (73%) in the measured order, where the mark was 75% and chance gives 50%. No other reagent or sort of surface was tested. Si(CH₃)₄, which doesn't react, lay above SiCl₄ on 5 of the 5 fluorides that have both values, where the mark was 5 of 6. No single step's measured barrier was found. RPBE has no dispersion term, so can put a state that dispersion binds, as it does a large adsorbed molecule, far too high. The methods' agreement is therefore also counted without it. A value “on a cluster” is a hybrid's on the slab, corrected to the named method on a cluster that is cut from it, and so isn't independent of that hybrid's. A search with twice the effort and another seed led DFT to a highest saddle or a product over 0.1 eV lower in 8 of 28 repeated cases (by up to 1.19 eV), and to another sort of outcome in 3. On bare oxides alone, it found a lower one in 4 of 7. "}], "members": [{"member": "GaF₃(01-12) at its fivefold site", "note": "F* + HI → I* + HF. H goes to a terminal F that isn't bonded to that Ga atom. Another pose relaxed to a reacted state, so there may be an easier way. In r²SCAN+rVV10 this path's own products lie 0.7 eV above the saddle. Its path's highest saddle is another motion's."}, {"member": "HfF₄(100)", "note": "F* + HI → I* + HF. H goes to a terminal F of the same Hf atom. In r²SCAN+rVV10 this path's own products lie 0.4 eV above the saddle. In r²SCAN+rVV10 another proposed path, which wasn't followed, has a saddle 0.2 eV lower. Its own record lists a doubt.", "r²SCAN+rVV10": 0.7, "HSE06-D3(BJ)": 0.72, "rev-vdW-DF2": 0.64, "RPBE": 0.45, "ωB97M-V": 0.85}, {"member": "InF₃(01-12)", "note": "F* + HI → I* + HF. H goes to a bridging F of the same In atom.", "r²SCAN+rVV10": 0.21, "HSE06-D3(BJ)": 0.2, "rev-vdW-DF2": 0.16, "RPBE": 0.14, "ωB97M-V": 0.27}, {"member": "LaF₃(0001)", "note": "F* + HI → I* + HF. H goes to a bridging F that isn't bonded to that La atom. The H–F bond is already made at the path's start, and its forming may have a barrier. In r²SCAN+rVV10 this path's own products lie 0.2 eV above the saddle. Its own record lists a doubt. Its saddle is very loose, or another motion's.", "r²SCAN+rVV10": 0.02, "HSE06-D3(BJ)": 0.01, "rev-vdW-DF2": 0.06, "RPBE": 0.1, "ωB97M-V": -0.01}, {"member": "LiF(100)", "note": "F* + HI → I* + HF. H goes to a bridging F that isn't bonded to that Li atom. Once the gas had left, the ligand moved to another atom. The path rises with no saddle."}, {"member": "ScF₃(100) at its fivefold site", "note": "F* + HI → I* + HF. H goes to a terminal F that isn't bonded to that Sc atom. Another pose relaxed to a reacted state, so there may be an easier way. The H–F bond is already made at the path's start, and its forming may have a barrier. In r²SCAN+rVV10 this path's own products lie 0.2 eV above the saddle. Its path's highest saddle is another motion's."}, {"member": "amorphous AlOF", "note": "F* + HI → I* + HF. H goes to a bridging F of the same Al atom. In r²SCAN+rVV10 this path's own products lie 0.2 eV above the saddle. No path was converged up to one of its minima, so a higher saddle may lie there. Its starting surface lies 0.2 eV above its lowest form. Its own record lists a doubt. It counts from the gas bound at another site.", "r²SCAN+rVV10": 1.02, "HSE06-D3(BJ)": 1.03, "rev-vdW-DF2": 1.01, "RPBE": 1.04, "ωB97M-V": 0.98}, {"member": "amorphous Al₂O₃ with 7.2 F per nm²", "note": "F* + HI → I* + HF. H goes to a terminal F of the same Al atom. It's on the prepared surface, which can rebuild to a lower form. Its own record lists a doubt. It counts from the gas bound at another site.", "r²SCAN+rVV10": 0.85, "HSE06-D3(BJ)": 0.9, "rev-vdW-DF2": 0.83, "RPBE": 0.72, "ωB97M-V": 1.03}, {"member": "amorphous HfF₄", "note": "F* + HI → I* + HF. H goes to a terminal F of the same Hf atom. In r²SCAN+rVV10 this path's own products lie 0.4 eV above the saddle. Its own record lists a doubt.", "r²SCAN+rVV10": 0.36, "HSE06-D3(BJ)": 0.39, "rev-vdW-DF2": 0.35, "RPBE": 0.34, "ωB97M-V": 0.5}, {"member": "amorphous HfO₂ with 6.7 F per nm²", "note": "F* + HI → I* + HF. H goes to a bridging F that isn't bonded to that Hf atom. In r²SCAN+rVV10 this path's own products lie 0.2 eV above the saddle. The whole face can rebuild to a lower form. Only a part of the step has a saddle."}, {"member": "amorphous SiO₂ with 4.1 F per nm²", "note": "F* + HI → I* + HF. H goes to a terminal F of the same Si atom. It's on the prepared surface, which can rebuild to a lower form. Its own record lists a doubt.", "r²SCAN+rVV10": 1.95, "CCSD(T) on a cluster": 2.29, "HSE06-D3(BJ)": 1.99, "rev-vdW-DF2": 1.82, "RPBE": 1.57, "ωB97M-V": 2.11}, {"member": "fluorinated bixbyite In₂O₃(111), with 3.4 F per nm²", "note": "F* + HI → I* + HF. H goes to a bridging F of the same In atom. No path was converged up to one of its minima, so a higher saddle may lie there. Its own record lists a doubt. It counts from the gas bound at another site.", "r²SCAN+rVV10": 0.87, "HSE06-D3(BJ)": 0.88, "rev-vdW-DF2": 0.84, "RPBE": 0.87, "ωB97M-V": 1.01}, {"member": "fluorinated monoclinic HfO₂(-111), with 18.3 F per nm²", "note": "F* + HI → I* + HF. H goes to a terminal F of the same Hf atom. In r²SCAN+rVV10 another proposed path, which wasn't followed, has a saddle 0.2 eV lower. It's on the prepared surface, which can rebuild to a lower form. Its own record lists a doubt. ", "r²SCAN+rVV10": 0.96, "HSE06-D3(BJ)": 0.89, "rev-vdW-DF2": 1.06, "RPBE": 1.35, "ωB97M-V": 0.95}, {"member": "fluorinated monoclinic ZrO₂(-111), with 18.0 F per nm²", "note": "F* + HI → I* + HF. H goes to a terminal F of the same Zr atom. It's on the prepared surface, which can rebuild to a lower form. Its own record lists a doubt.", "r²SCAN+rVV10": 0.89, "HSE06-D3(BJ)": 0.88, "rev-vdW-DF2": 0.99, "RPBE": 1.31, "ωB97M-V": 0.92}, {"member": "fluorinated wurtzite ZnO(10-10), with 11.9 F per nm²", "note": "F* + HI → I* + HF. H goes to a bridging F of the same Zn atom. It's on the prepared surface, which can rebuild to a lower form. Its own record lists a doubt.", "r²SCAN+rVV10": 0.07, "HSE06-D3(BJ)": 0.1, "rev-vdW-DF2": 0.1, "RPBE": 0.18, "ωB97M-V": 0.19}, {"member": "fluorinated α-Al₂O₃(0001), with 10.2 F per nm²", "note": "F* + HI → I* + HF. H goes to a terminal F of the same Al atom. In r²SCAN+rVV10 this path's own products lie 0.2 eV above the saddle. It's on the prepared surface, which can rebuild to a lower form. Its own record lists a doubt.", "r²SCAN+rVV10": 0.44, "HSE06-D3(BJ)": 0.43, "rev-vdW-DF2": 0.43, "RPBE": 0.45, "ωB97M-V": 0.58}, {"member": "fluorinated α-Al₂O₃(0001), with 15.3 F per nm²", "note": "F* + HI → I* + HF. H goes to a bridging F of the same Al atom. A learned potential found a lower route with no saddle. Its own record lists a doubt.", "r²SCAN+rVV10": 3.66, "HSE06-D3(BJ)": 3.54, "rev-vdW-DF2": 3.59, "RPBE": 3.84, "ωB97M-V": 3.71}, {"member": "fluorinated β-Ga₂O₃(010), with 11.6 F per nm²", "note": "F* + HI → I* + HF. H goes to a terminal F that isn't bonded to that Ga atom. The H–F bond is already made at the path's start, and its forming may have a barrier. In r²SCAN+rVV10 this path's own products lie 0.3 eV above the saddle. Once the gas had left, the ligand moved to another atom. It's on the prepared surface, which can rebuild to a lower form. Only a later part of the step has a saddle."}, {"member": "α-AlF₃(01-12) at its fivefold site", "note": "F* + HI → I* + HF. H goes to a terminal F that isn't bonded to that Al atom. The path rises with no saddle."}, {"member": "α-AlF₃(01-12) at its sixfold site", "note": "F* + HI → I* + HF. H goes to a bridging F of the same Al atom. The path starts after a move of one of the surface's F, whose barrier is unknown. In r²SCAN+rVV10 this path's own products lie 0.2 eV above the saddle. Its own record lists a doubt. It counts from the gas bound at another site.", "r²SCAN+rVV10": 1.13, "HSE06-D3(BJ)": 1.15, "rev-vdW-DF2": 1.0, "RPBE": 0.86, "ωB97M-V": 1.07}, {"member": "α-AlF₃(01-12) with one added AlF₃ unit", "note": "F* + HI → I* + HF. H goes to a terminal F of the same Al atom. Its own record lists a doubt. It counts from the gas bound at another site.", "r²SCAN+rVV10": 1.55, "HSE06-D3(BJ)": 1.53, "rev-vdW-DF2": 1.45, "RPBE": 1.12, "ωB97M-V": 1.66}, {"member": "α-AlF₃(11-20)", "note": "F* + HI → I* + HF. H goes to a terminal F of the same Al atom. In r²SCAN+rVV10 this path's own products lie 0.5 eV above the saddle.", "r²SCAN+rVV10": 0.45, "HSE06-D3(BJ)": 0.47, "rev-vdW-DF2": 0.45, "RPBE": 0.45, "ωB97M-V": 0.59}, {"member": "α-cristobalite SiO₂(101) with 4.9 F per nm²", "note": "F* + HI → I* + HF. H goes to a terminal F of the same Si atom.", "r²SCAN+rVV10": 1.94, "CCSD(T) on a cluster": 2.27, "HSE06-D3(BJ)": 1.97, "rev-vdW-DF2": 1.83, "RPBE": 1.91, "ωB97M-V": 2.1}, {"member": "β-ZrF₄(100)", "note": "F* + HI → I* + HF. H goes to a terminal F of the same Zr atom. In r²SCAN+rVV10 this path's own products lie 0.3 eV above the saddle. In r²SCAN+rVV10 another proposed path, which wasn't followed, has a saddle 0.2 eV lower. Its own record lists a doubt.", "r²SCAN+rVV10": 0.68, "HSE06-D3(BJ)": 0.72, "rev-vdW-DF2": 0.62, "RPBE": 0.43, "ωB97M-V": 0.86}, {"member": "β-ZrF₄(100) with one added ZrF₄ unit", "note": "F* + HI → I* + HF. H goes to a terminal F that isn't bonded to that Zr atom. In r²SCAN+rVV10 this path's own products lie 0.6 eV above the saddle. Its starting surface lies 0.1 eV above its lowest form. Its own record lists a doubt. It counts from the gas bound at another site. Its saddle is very loose, or another motion's.", "r²SCAN+rVV10": 0.43, "HSE06-D3(BJ)": 0.29, "rev-vdW-DF2": 0.25, "RPBE": -0.27, "ωB97M-V": 0.53}], "agreement": {"margin": 0.03, "all methods but RPBE and CCSD(T) on a cluster": {"on_each_member's_sign": {"agree": 18, "disagree": 0, "too_close_to_tell": 1}, "on_each_pair's_order": {"agree": 152, "disagree": 8, "too_close_to_tell": 11}}, "all methods": {"on_each_member's_sign": {"agree": 17, "disagree": 1, "too_close_to_tell": 1}, "on_each_pair's_order": {"agree": 141, "disagree": 17, "too_close_to_tell": 13}}, "HSE06-D3(BJ) against r²SCAN+rVV10": {"on_each_member's_sign": {"agree": 18, "disagree": 0, "too_close_to_tell": 1}, "on_each_pair's_order": {"agree": 159, "disagree": 1, "too_close_to_tell": 11}, "mean_difference": -0.00474, "mean_absolute_difference_as_percent_of_the_mean_size": 3.8, "mean_absolute_difference_in_changes_between_members_as_percent_of_their_mean_size": 6.1}, "rev-vdW-DF2 against r²SCAN+rVV10": {"on_each_member's_sign": {"agree": 18, "disagree": 0, "too_close_to_tell": 1}, "on_each_pair's_order": {"agree": 158, "disagree": 3, "too_close_to_tell": 10}, "mean_difference": -0.0368, "mean_absolute_difference_as_percent_of_the_mean_size": 6.8, "mean_absolute_difference_in_changes_between_members_as_percent_of_their_mean_size": 9.9}, "ωB97M-V against r²SCAN+rVV10": {"on_each_member's_sign": {"agree": 18, "disagree": 0, "too_close_to_tell": 1}, "on_each_pair's_order": {"agree": 156, "disagree": 4, "too_close_to_tell": 11}, "mean_difference": 0.0905, "mean_absolute_difference_as_percent_of_the_mean_size": 11.0, "mean_absolute_difference_in_changes_between_members_as_percent_of_their_mean_size": 10.1}, "RPBE against r²SCAN+rVV10": {"on_each_member's_sign": {"agree": 17, "disagree": 1, "too_close_to_tell": 1}, "on_each_pair's_order": {"agree": 147, "disagree": 12, "too_close_to_tell": 12}, "mean_difference": -0.0695, "mean_absolute_difference_as_percent_of_the_mean_size": 20.6, "mean_absolute_difference_in_changes_between_members_as_percent_of_their_mean_size": 34.9}, "CCSD(T) on a cluster against r²SCAN+rVV10": {"on_each_member's_sign": {"agree": 2, "disagree": 0}, "on_each_pair's_order": {"agree": 0, "disagree": 0, "too_close_to_tell": 1}, "mean_difference": 0.335, "mean_absolute_difference_as_percent_of_the_mean_size": 17.2, "mean_absolute_difference_in_changes_between_members_as_percent_of_their_mean_size": null}}}, {"quantity": "the largest rise on the whole way from the reactants to the products, any desorption included, in eV", "methods_and_checks": [{"for": ["GaF₃(01-12) at its fivefold site", "HfF₄(100)", "InF₃(01-12)", "LaF₃(0001)", "LiF(100)", "ScF₃(100) at its fivefold site", "amorphous AlOF", "amorphous Al₂O₃ with 7.2 F per nm²", "amorphous HfF₄", "amorphous HfO₂ with 6.7 F per nm²", "fluorinated bixbyite In₂O₃(111), with 3.4 F per nm²", "fluorinated monoclinic HfO₂(-111), with 18.3 F per nm²", "fluorinated monoclinic ZrO₂(-111), with 18.0 F per nm²", "fluorinated wurtzite ZnO(10-10), with 11.9 F per nm²", "fluorinated α-Al₂O₃(0001), with 10.2 F per nm²", "fluorinated α-Al₂O₃(0001), with 15.3 F per nm²", "fluorinated β-Ga₂O₃(010), with 11.6 F per nm²", "α-AlF₃(01-12) at its fivefold site", "α-AlF₃(01-12) at its sixfold site", "α-AlF₃(01-12) with one added AlF₃ unit", "α-AlF₃(11-20)", "β-ZrF₄(100)", "β-ZrF₄(100) with one added ZrF₄ unit"], "about": "A model of a step in thermal atomic layer etching. Materials and reagents are varied systematically, so this pair needn't be a known or workable etch. A star marks what is bound to the surface. Each gas is the one written molecule, though some would condense or form dimers, as those of Al and Ga do strongly. Plane-wave PAW DFT on slabs in the DFT code, with no zero-point terms. A learned potential proposed the structures, r²SCAN+rVV10 converged them, and any other method is a single point on those. This sort missed our check against the temperatures at which chlorosilanes begin to exchange Cl for F on fluoride powders, which tests only an order. Over 14 cases, the path's highest point over the free reagent in r²SCAN+rVV10 put 16 of 22 like pairs (73%) in the measured order, where the mark was 75% and chance gives 50%. No other reagent or sort of surface was tested. Si(CH₃)₄, which doesn't react, lay above SiCl₄ on 5 of the 5 fluorides that have both values, where the mark was 5 of 6. No single step's measured barrier was found. RPBE has no dispersion term, so can put a state that dispersion binds, as it does a large adsorbed molecule, far too high. The methods' agreement is therefore also counted without it. A search with twice the effort and another seed led DFT to a highest saddle or a product over 0.1 eV lower in 8 of 28 repeated cases (by up to 1.19 eV), and to another sort of outcome in 3. On bare oxides alone, it found a lower one in 4 of 7. "}, {"for": ["amorphous SiO₂ with 4.1 F per nm²", "α-cristobalite SiO₂(101) with 4.9 F per nm²"], "about": "A model of a step in thermal atomic layer etching. Materials and reagents are varied systematically, so this pair needn't be a known or workable etch. A star marks what is bound to the surface. Each gas is the one written molecule, though some would condense or form dimers, as those of Al and Ga do strongly. Plane-wave PAW DFT on slabs in the DFT code, with no zero-point terms. A learned potential proposed the structures, r²SCAN+rVV10 converged them, and any other method is a single point on those. This sort missed our check against the temperatures at which chlorosilanes begin to exchange Cl for F on fluoride powders, which tests only an order. Over 14 cases, the path's highest point over the free reagent in r²SCAN+rVV10 put 16 of 22 like pairs (73%) in the measured order, where the mark was 75% and chance gives 50%. No other reagent or sort of surface was tested. Si(CH₃)₄, which doesn't react, lay above SiCl₄ on 5 of the 5 fluorides that have both values, where the mark was 5 of 6. No single step's measured barrier was found. RPBE has no dispersion term, so can put a state that dispersion binds, as it does a large adsorbed molecule, far too high. The methods' agreement is therefore also counted without it. A value “on a cluster” is a hybrid's on the slab, corrected to the named method on a cluster that is cut from it, and so isn't independent of that hybrid's. A search with twice the effort and another seed led DFT to a highest saddle or a product over 0.1 eV lower in 8 of 28 repeated cases (by up to 1.19 eV), and to another sort of outcome in 3. On bare oxides alone, it found a lower one in 4 of 7. "}], "members": [{"member": "GaF₃(01-12) at its fivefold site", "note": "F* + HI → I* + HF. H goes to a terminal F that isn't bonded to that Ga atom. Another pose relaxed to a reacted state, so there may be an easier way. In r²SCAN+rVV10 this path's own products lie 0.7 eV above the saddle. Its path ends far above the lowest product."}, {"member": "HfF₄(100)", "note": "F* + HI → I* + HF. H goes to a terminal F of the same Hf atom. In r²SCAN+rVV10 this path's own products lie 0.4 eV above the saddle. In r²SCAN+rVV10 another proposed path, which wasn't followed, has a saddle 0.2 eV lower. Its own record lists a doubt.", "r²SCAN+rVV10": 1.06, "HSE06-D3(BJ)": 0.84, "rev-vdW-DF2": 0.9, "RPBE": 0.68, "ωB97M-V": 1.04}, {"member": "InF₃(01-12)", "note": "F* + HI → I* + HF. H goes to a bridging F of the same In atom. In r²SCAN+rVV10 it is the leaving molecule's desorption (with any later settling of the surface), after the exchange, from the most strongly bound state that a separate search found, into which no path was calculated. Along the path alone it's 0.55 eV.", "r²SCAN+rVV10": 1.2, "HSE06-D3(BJ)": 1.08, "rev-vdW-DF2": 1.06, "RPBE": 0.72, "ωB97M-V": 1.05}, {"member": "LaF₃(0001)", "note": "F* + HI → I* + HF. H goes to a bridging F that isn't bonded to that La atom. The H–F bond is already made at the path's start, and its forming may have a barrier. In r²SCAN+rVV10 this path's own products lie 0.2 eV above the saddle. In r²SCAN+rVV10 it is the leaving molecule's desorption (with any later settling of the surface), after the exchange, from the most strongly bound state that a separate search found, into which no path was calculated. Along the path alone it's 0.56 eV. Its own record lists a doubt.", "r²SCAN+rVV10": 0.67, "HSE06-D3(BJ)": 0.59, "rev-vdW-DF2": 0.57, "RPBE": 0.3, "ωB97M-V": 0.61}, {"member": "LiF(100)", "note": "F* + HI → I* + HF. H goes to a bridging F that isn't bonded to that Li atom. Once the gas had left, the ligand moved to another atom. The path was followed only to where the leaving halogen is still bonded to the surface, so a saddle may follow, and the rise may be larger. No saddle was found on its path. Its own record lists a doubt.", "r²SCAN+rVV10": 0.74, "HSE06-D3(BJ)": 0.5, "rev-vdW-DF2": 0.78, "RPBE": 0.62, "ωB97M-V": 0.59}, {"member": "ScF₃(100) at its fivefold site", "note": "F* + HI → I* + HF. H goes to a terminal F that isn't bonded to that Sc atom. Another pose relaxed to a reacted state, so there may be an easier way. The H–F bond is already made at the path's start, and its forming may have a barrier. In r²SCAN+rVV10 this path's own products lie 0.2 eV above the saddle. Its path's highest saddle is another motion's. In r²SCAN+rVV10 it is the leaving molecule's desorption (with any later settling of the surface), after the exchange, from the most strongly bound state that a separate search found, into which no path was calculated. Along the path alone it's 0.89 eV. Its own record lists a doubt. Its path starts with one bond already parted, for which no saddle was located.", "r²SCAN+rVV10": 1.41, "HSE06-D3(BJ)": 1.27, "rev-vdW-DF2": 1.22, "RPBE": 0.77, "ωB97M-V": 1.35}, {"member": "amorphous AlOF", "note": "F* + HI → I* + HF. H goes to a bridging F of the same Al atom. In r²SCAN+rVV10 this path's own products lie 0.2 eV above the saddle. No path was converged up to one of its minima, so a higher saddle may lie there. Its rise runs up to a product that has a lower form."}, {"member": "amorphous Al₂O₃ with 7.2 F per nm²", "note": "F* + HI → I* + HF. H goes to a terminal F of the same Al atom. It's on the prepared surface, which can rebuild to a lower form. Its own record lists a doubt. It counts from the gas bound at another site.", "r²SCAN+rVV10": 0.94, "HSE06-D3(BJ)": 0.9, "rev-vdW-DF2": 0.9, "RPBE": 0.72, "ωB97M-V": 1.03}, {"member": "amorphous HfF₄", "note": "F* + HI → I* + HF. H goes to a terminal F of the same Hf atom. In r²SCAN+rVV10 this path's own products lie 0.4 eV above the saddle. Its own record lists a doubt.", "r²SCAN+rVV10": 0.8, "HSE06-D3(BJ)": 0.63, "rev-vdW-DF2": 0.71, "RPBE": 0.58, "ωB97M-V": 0.76}, {"member": "amorphous HfO₂ with 6.7 F per nm²", "note": "F* + HI → I* + HF. H goes to a bridging F that isn't bonded to that Hf atom. In r²SCAN+rVV10 this path's own products lie 0.2 eV above the saddle. Only a part of the step has a saddle, so this path may rise further. The whole face can rebuild to a lower form. Its starting surface lies 0.2 eV above its lowest form. In r²SCAN+rVV10 it is the leaving molecule's desorption (with any later settling of the surface), after the exchange, from the most strongly bound state that a separate search found, into which no path was calculated. Along the path alone it's 0.89 eV. Its own record lists a doubt.", "r²SCAN+rVV10": 1.03, "HSE06-D3(BJ)": 0.94, "rev-vdW-DF2": 0.87, "RPBE": 0.54, "ωB97M-V": 0.9}, {"member": "amorphous SiO₂ with 4.1 F per nm²", "note": "F* + HI → I* + HF. H goes to a terminal F of the same Si atom. It's on the prepared surface, which can rebuild to a lower form. Its own record lists a doubt.", "r²SCAN+rVV10": 1.95, "CCSD(T) on a cluster": 2.29, "HSE06-D3(BJ)": 1.99, "rev-vdW-DF2": 1.82, "RPBE": 2.0, "ωB97M-V": 2.11}, {"member": "fluorinated bixbyite In₂O₃(111), with 3.4 F per nm²", "note": "F* + HI → I* + HF. H goes to a bridging F of the same In atom. No path was converged up to one of its minima, so a higher saddle may lie there. Its own record lists a doubt.", "r²SCAN+rVV10": 1.12, "HSE06-D3(BJ)": 1.03, "rev-vdW-DF2": 0.93, "RPBE": 0.87, "ωB97M-V": 1.02}, {"member": "fluorinated monoclinic HfO₂(-111), with 18.3 F per nm²", "note": "F* + HI → I* + HF. H goes to a terminal F of the same Hf atom. In r²SCAN+rVV10 another proposed path, which wasn't followed, has a saddle 0.2 eV lower. It's on the prepared surface, which can rebuild to a lower form. Its own record lists a doubt. ", "r²SCAN+rVV10": 1.03, "HSE06-D3(BJ)": 0.89, "rev-vdW-DF2": 1.06, "RPBE": 1.63, "ωB97M-V": 1.0}, {"member": "fluorinated monoclinic ZrO₂(-111), with 18.0 F per nm²", "note": "F* + HI → I* + HF. H goes to a terminal F of the same Zr atom. It's on the prepared surface, which can rebuild to a lower form. Its own record lists a doubt.", "r²SCAN+rVV10": 0.96, "HSE06-D3(BJ)": 0.88, "rev-vdW-DF2": 0.99, "RPBE": 1.58, "ωB97M-V": 1.0}, {"member": "fluorinated wurtzite ZnO(10-10), with 11.9 F per nm²", "note": "F* + HI → I* + HF. H goes to a bridging F of the same Zn atom. It's on the prepared surface, which can rebuild to a lower form. In r²SCAN+rVV10 it is the leaving molecule's desorption (with any later settling of the surface), after the exchange, from the most strongly bound state that a separate search found, into which no path was calculated. Along the path alone it's 0.26 eV. Its own record lists a doubt.", "r²SCAN+rVV10": 0.67, "HSE06-D3(BJ)": 0.48, "rev-vdW-DF2": 0.46, "RPBE": 0.51, "ωB97M-V": 0.59}, {"member": "fluorinated α-Al₂O₃(0001), with 10.2 F per nm²", "note": "F* + HI → I* + HF. H goes to a terminal F of the same Al atom. In r²SCAN+rVV10 this path's own products lie 0.2 eV above the saddle. It's on the prepared surface, which can rebuild to a lower form. In r²SCAN+rVV10 it is the leaving molecule's desorption (with any later settling of the surface), after the exchange, from the most strongly bound state that a separate search found, into which no path was calculated. Along the path alone it's 0.62 eV. Its own record lists a doubt.", "r²SCAN+rVV10": 0.89, "HSE06-D3(BJ)": 0.71, "rev-vdW-DF2": 0.69, "RPBE": 0.71, "ωB97M-V": 0.79}, {"member": "fluorinated α-Al₂O₃(0001), with 15.3 F per nm²", "note": "F* + HI → I* + HF. H goes to a bridging F of the same Al atom. A learned potential found a lower route with no saddle. Its own record lists a doubt.", "r²SCAN+rVV10": 3.66, "HSE06-D3(BJ)": 3.54, "rev-vdW-DF2": 3.59, "RPBE": 3.91, "ωB97M-V": 3.71}, {"member": "fluorinated β-Ga₂O₃(010), with 11.6 F per nm²", "note": "F* + HI → I* + HF. H goes to a terminal F that isn't bonded to that Ga atom. The H–F bond is already made at the path's start, and its forming may have a barrier. In r²SCAN+rVV10 this path's own products lie 0.3 eV above the saddle. Once the gas had left, the ligand moved to another atom. It's on the prepared surface, which can rebuild to a lower form. Only a later part of the step has a saddle."}, {"member": "α-AlF₃(01-12) at its fivefold site", "note": "F* + HI → I* + HF. H goes to a terminal F that isn't bonded to that Al atom. The path was followed only to where the leaving halogen is still bonded to the surface, so a saddle may follow, and the rise may be larger. In r²SCAN+rVV10 it is the leaving molecule's desorption (with any later settling of the surface), after the exchange, from the most strongly bound state that a separate search found, into which no path was calculated. Along the path alone it's 1.38 eV. No saddle was found on its path. Its own record lists a doubt.", "r²SCAN+rVV10": 1.7, "HSE06-D3(BJ)": 1.5, "rev-vdW-DF2": 1.47, "RPBE": 1.05, "ωB97M-V": 1.55}, {"member": "α-AlF₃(01-12) at its sixfold site", "note": "F* + HI → I* + HF. H goes to a bridging F of the same Al atom. The path starts after a move of one of the surface's F, whose barrier is unknown. In r²SCAN+rVV10 this path's own products lie 0.2 eV above the saddle. Its own record lists a doubt.", "r²SCAN+rVV10": 1.62, "HSE06-D3(BJ)": 1.39, "rev-vdW-DF2": 1.39, "RPBE": 0.86, "ωB97M-V": 1.47}, {"member": "α-AlF₃(01-12) with one added AlF₃ unit", "note": "F* + HI → I* + HF. H goes to a terminal F of the same Al atom. Its own record lists a doubt. It counts from the gas bound at another site.", "r²SCAN+rVV10": 1.55, "HSE06-D3(BJ)": 1.53, "rev-vdW-DF2": 1.45, "RPBE": 1.12, "ωB97M-V": 1.66}, {"member": "α-AlF₃(11-20)", "note": "F* + HI → I* + HF. H goes to a terminal F of the same Al atom. In r²SCAN+rVV10 this path's own products lie 0.5 eV above the saddle. In r²SCAN+rVV10 it is the leaving molecule's desorption (with any later settling of the surface), after the exchange, from the most strongly bound state that a separate search found, into which no path was calculated. Along the path alone it's 1.09 eV.", "r²SCAN+rVV10": 1.37, "HSE06-D3(BJ)": 1.17, "rev-vdW-DF2": 1.18, "RPBE": 0.76, "ωB97M-V": 1.25}, {"member": "α-cristobalite SiO₂(101) with 4.9 F per nm²", "note": "F* + HI → I* + HF. H goes to a terminal F of the same Si atom.", "r²SCAN+rVV10": 1.94, "CCSD(T) on a cluster": 2.27, "HSE06-D3(BJ)": 1.97, "rev-vdW-DF2": 1.83, "RPBE": 2.02, "ωB97M-V": 2.1}, {"member": "β-ZrF₄(100)", "note": "F* + HI → I* + HF. H goes to a terminal F of the same Zr atom. In r²SCAN+rVV10 this path's own products lie 0.3 eV above the saddle. In r²SCAN+rVV10 another proposed path, which wasn't followed, has a saddle 0.2 eV lower. Its own record lists a doubt.", "r²SCAN+rVV10": 0.98, "HSE06-D3(BJ)": 0.81, "rev-vdW-DF2": 0.84, "RPBE": 0.72, "ωB97M-V": 1.02}, {"member": "β-ZrF₄(100) with one added ZrF₄ unit", "note": "F* + HI → I* + HF. H goes to a terminal F that isn't bonded to that Zr atom. In r²SCAN+rVV10 this path's own products lie 0.6 eV above the saddle. Its rise runs up to a product that has a lower form."}], "agreement": {"margin": 0.03, "all methods but RPBE and CCSD(T) on a cluster": {"on_each_member's_sign": {"agree": 21, "disagree": 0}, "on_each_pair's_order": {"agree": 176, "disagree": 16, "too_close_to_tell": 18}}, "all methods": {"on_each_member's_sign": {"agree": 21, "disagree": 0}, "on_each_pair's_order": {"agree": 153, "disagree": 36, "too_close_to_tell": 21}}, "HSE06-D3(BJ) against r²SCAN+rVV10": {"on_each_member's_sign": {"agree": 21, "disagree": 0}, "on_each_pair's_order": {"agree": 193, "disagree": 5, "too_close_to_tell": 12}, "mean_difference": -0.126, "mean_absolute_difference_as_percent_of_the_mean_size": 10.2, "mean_absolute_difference_in_changes_between_members_as_percent_of_their_mean_size": 14.5}, "rev-vdW-DF2 against r²SCAN+rVV10": {"on_each_member's_sign": {"agree": 21, "disagree": 0}, "on_each_pair's_order": {"agree": 187, "disagree": 8, "too_close_to_tell": 15}, "mean_difference": -0.123, "mean_absolute_difference_as_percent_of_the_mean_size": 10.2, "mean_absolute_difference_in_changes_between_members_as_percent_of_their_mean_size": 14.6}, "ωB97M-V against r²SCAN+rVV10": {"on_each_member's_sign": {"agree": 21, "disagree": 0}, "on_each_pair's_order": {"agree": 180, "disagree": 5, "too_close_to_tell": 25}, "mean_difference": -0.0329, "mean_absolute_difference_as_percent_of_the_mean_size": 7.3, "mean_absolute_difference_in_changes_between_members_as_percent_of_their_mean_size": 18.3}, "RPBE against r²SCAN+rVV10": {"on_each_member's_sign": {"agree": 21, "disagree": 0}, "on_each_pair's_order": {"agree": 164, "disagree": 29, "too_close_to_tell": 17}, "mean_difference": -0.22, "mean_absolute_difference_as_percent_of_the_mean_size": 28.7, "mean_absolute_difference_in_changes_between_members_as_percent_of_their_mean_size": 64.7}, "CCSD(T) on a cluster against r²SCAN+rVV10": {"on_each_member's_sign": {"agree": 2, "disagree": 0}, "on_each_pair's_order": {"agree": 0, "disagree": 0, "too_close_to_tell": 1}, "mean_difference": 0.335, "mean_absolute_difference_as_percent_of_the_mean_size": 17.2, "mean_absolute_difference_in_changes_between_members_as_percent_of_their_mean_size": null}}}, {"quantity": "the saddle's energy from the gas, in eV", "methods_and_checks": [{"for": ["GaF₃(01-12) at its fivefold site", "HfF₄(100)", "InF₃(01-12)", "LaF₃(0001)", "LiF(100)", "ScF₃(100) at its fivefold site", "amorphous AlOF", "amorphous Al₂O₃ with 7.2 F per nm²", "amorphous HfF₄", "amorphous HfO₂ with 6.7 F per nm²", "fluorinated bixbyite In₂O₃(111), with 3.4 F per nm²", "fluorinated monoclinic HfO₂(-111), with 18.3 F per nm²", "fluorinated monoclinic ZrO₂(-111), with 18.0 F per nm²", "fluorinated wurtzite ZnO(10-10), with 11.9 F per nm²", "fluorinated α-Al₂O₃(0001), with 10.2 F per nm²", "fluorinated α-Al₂O₃(0001), with 15.3 F per nm²", "fluorinated β-Ga₂O₃(010), with 11.6 F per nm²", "α-AlF₃(01-12) at its fivefold site", "α-AlF₃(01-12) at its sixfold site", "α-AlF₃(01-12) with one added AlF₃ unit", "α-AlF₃(11-20)", "β-ZrF₄(100)", "β-ZrF₄(100) with one added ZrF₄ unit"], "about": "A model of a step in thermal atomic layer etching. Materials and reagents are varied systematically, so this pair needn't be a known or workable etch. A star marks what is bound to the surface. Each gas is the one written molecule, though some would condense or form dimers, as those of Al and Ga do strongly. Plane-wave PAW DFT on slabs in the DFT code, with no zero-point terms. A learned potential proposed the structures, r²SCAN+rVV10 converged them, and any other method is a single point on those. This sort missed our check against the temperatures at which chlorosilanes begin to exchange Cl for F on fluoride powders, which tests only an order. Over 14 cases, the path's highest point over the free reagent in r²SCAN+rVV10 put 16 of 22 like pairs (73%) in the measured order, where the mark was 75% and chance gives 50%. No other reagent or sort of surface was tested. Si(CH₃)₄, which doesn't react, lay above SiCl₄ on 5 of the 5 fluorides that have both values, where the mark was 5 of 6. No single step's measured barrier was found. RPBE has no dispersion term, so can put a state that dispersion binds, as it does a large adsorbed molecule, far too high. The methods' agreement is therefore also counted without it. A search with twice the effort and another seed led DFT to a highest saddle or a product over 0.1 eV lower in 8 of 28 repeated cases (by up to 1.19 eV), and to another sort of outcome in 3. On bare oxides alone, it found a lower one in 4 of 7. "}, {"for": ["amorphous SiO₂ with 4.1 F per nm²", "α-cristobalite SiO₂(101) with 4.9 F per nm²"], "about": "A model of a step in thermal atomic layer etching. Materials and reagents are varied systematically, so this pair needn't be a known or workable etch. A star marks what is bound to the surface. Each gas is the one written molecule, though some would condense or form dimers, as those of Al and Ga do strongly. Plane-wave PAW DFT on slabs in the DFT code, with no zero-point terms. A learned potential proposed the structures, r²SCAN+rVV10 converged them, and any other method is a single point on those. This sort missed our check against the temperatures at which chlorosilanes begin to exchange Cl for F on fluoride powders, which tests only an order. Over 14 cases, the path's highest point over the free reagent in r²SCAN+rVV10 put 16 of 22 like pairs (73%) in the measured order, where the mark was 75% and chance gives 50%. No other reagent or sort of surface was tested. Si(CH₃)₄, which doesn't react, lay above SiCl₄ on 5 of the 5 fluorides that have both values, where the mark was 5 of 6. No single step's measured barrier was found. RPBE has no dispersion term, so can put a state that dispersion binds, as it does a large adsorbed molecule, far too high. The methods' agreement is therefore also counted without it. A value “on a cluster” is a hybrid's on the slab, corrected to the named method on a cluster that is cut from it, and so isn't independent of that hybrid's. A search with twice the effort and another seed led DFT to a highest saddle or a product over 0.1 eV lower in 8 of 28 repeated cases (by up to 1.19 eV), and to another sort of outcome in 3. On bare oxides alone, it found a lower one in 4 of 7. "}], "members": [{"member": "GaF₃(01-12) at its fivefold site", "note": "F* + HI → I* + HF. H goes to a terminal F that isn't bonded to that Ga atom. Another pose relaxed to a reacted state, so there may be an easier way. In r²SCAN+rVV10 this path's own products lie 0.7 eV above the saddle. Its path's highest saddle is another motion's."}, {"member": "HfF₄(100)", "note": "F* + HI → I* + HF. H goes to a terminal F of the same Hf atom. In r²SCAN+rVV10 this path's own products lie 0.4 eV above the saddle. In r²SCAN+rVV10 another proposed path, which wasn't followed, has a saddle 0.2 eV lower. Its own record lists a doubt.", "r²SCAN+rVV10": 0.03, "HSE06-D3(BJ)": 0.09, "rev-vdW-DF2": 0.16, "RPBE": 0.68, "ωB97M-V": 0.19}, {"member": "InF₃(01-12)", "note": "F* + HI → I* + HF. H goes to a bridging F of the same In atom.", "r²SCAN+rVV10": -0.24, "HSE06-D3(BJ)": -0.2, "rev-vdW-DF2": -0.2, "RPBE": 0.28, "ωB97M-V": -0.11}, {"member": "LaF₃(0001)", "note": "F* + HI → I* + HF. H goes to a bridging F that isn't bonded to that La atom. The H–F bond is already made at the path's start, and its forming may have a barrier. In r²SCAN+rVV10 this path's own products lie 0.2 eV above the saddle. Its own record lists a doubt. Its saddle is very loose, or another motion's.", "r²SCAN+rVV10": -0.36, "HSE06-D3(BJ)": -0.46, "rev-vdW-DF2": -0.2, "RPBE": 0.3, "ωB97M-V": -0.29}, {"member": "LiF(100)", "note": "F* + HI → I* + HF. H goes to a bridging F that isn't bonded to that Li atom. Once the gas had left, the ligand moved to another atom. The path rises with no saddle."}, {"member": "ScF₃(100) at its fivefold site", "note": "F* + HI → I* + HF. H goes to a terminal F that isn't bonded to that Sc atom. Another pose relaxed to a reacted state, so there may be an easier way. The H–F bond is already made at the path's start, and its forming may have a barrier. In r²SCAN+rVV10 this path's own products lie 0.2 eV above the saddle. Its path's highest saddle is another motion's."}, {"member": "amorphous AlOF", "note": "F* + HI → I* + HF. H goes to a bridging F of the same Al atom. In r²SCAN+rVV10 this path's own products lie 0.2 eV above the saddle. No path was converged up to one of its minima, so a higher saddle may lie there. Its starting surface lies 0.2 eV above its lowest form. Its own record lists a doubt.", "r²SCAN+rVV10": 0.32, "HSE06-D3(BJ)": 0.26, "rev-vdW-DF2": 0.42, "RPBE": 0.98, "ωB97M-V": 0.37}, {"member": "amorphous Al₂O₃ with 7.2 F per nm²", "note": "F* + HI → I* + HF. H goes to a terminal F of the same Al atom. It's on the prepared surface, which can rebuild to a lower form. Its own record lists a doubt.", "r²SCAN+rVV10": 0.27, "HSE06-D3(BJ)": 0.24, "rev-vdW-DF2": 0.31, "RPBE": 0.57, "ωB97M-V": 0.46}, {"member": "amorphous HfF₄", "note": "F* + HI → I* + HF. H goes to a terminal F of the same Hf atom. In r²SCAN+rVV10 this path's own products lie 0.4 eV above the saddle. Its own record lists a doubt.", "r²SCAN+rVV10": -0.13, "HSE06-D3(BJ)": -0.09, "rev-vdW-DF2": 0.0, "RPBE": 0.56, "ωB97M-V": 0.04}, {"member": "amorphous HfO₂ with 6.7 F per nm²", "note": "F* + HI → I* + HF. H goes to a bridging F that isn't bonded to that Hf atom. In r²SCAN+rVV10 this path's own products lie 0.2 eV above the saddle. The whole face can rebuild to a lower form. Only a part of the step has a saddle."}, {"member": "amorphous SiO₂ with 4.1 F per nm²", "note": "F* + HI → I* + HF. H goes to a terminal F of the same Si atom. It's on the prepared surface, which can rebuild to a lower form. Its own record lists a doubt.", "r²SCAN+rVV10": 1.65, "CCSD(T) on a cluster": 1.98, "HSE06-D3(BJ)": 1.6, "rev-vdW-DF2": 1.62, "RPBE": 2.0, "ωB97M-V": 1.78}, {"member": "fluorinated bixbyite In₂O₃(111), with 3.4 F per nm²", "note": "F* + HI → I* + HF. H goes to a bridging F of the same In atom. No path was converged up to one of its minima, so a higher saddle may lie there. Its own record lists a doubt.", "r²SCAN+rVV10": 0.24, "HSE06-D3(BJ)": 0.18, "rev-vdW-DF2": 0.31, "RPBE": 0.83, "ωB97M-V": 0.41}, {"member": "fluorinated monoclinic HfO₂(-111), with 18.3 F per nm²", "note": "F* + HI → I* + HF. H goes to a terminal F of the same Hf atom. In r²SCAN+rVV10 another proposed path, which wasn't followed, has a saddle 0.2 eV lower. It's on the prepared surface, which can rebuild to a lower form. Its own record lists a doubt. ", "r²SCAN+rVV10": 0.58, "HSE06-D3(BJ)": 0.43, "rev-vdW-DF2": 0.79, "RPBE": 1.63, "ωB97M-V": 0.54}, {"member": "fluorinated monoclinic ZrO₂(-111), with 18.0 F per nm²", "note": "F* + HI → I* + HF. H goes to a terminal F of the same Zr atom. It's on the prepared surface, which can rebuild to a lower form. Its own record lists a doubt.", "r²SCAN+rVV10": 0.5, "HSE06-D3(BJ)": 0.41, "rev-vdW-DF2": 0.71, "RPBE": 1.58, "ωB97M-V": 0.52}, {"member": "fluorinated wurtzite ZnO(10-10), with 11.9 F per nm²", "note": "F* + HI → I* + HF. H goes to a bridging F of the same Zn atom. It's on the prepared surface, which can rebuild to a lower form. Its own record lists a doubt.", "r²SCAN+rVV10": -0.37, "HSE06-D3(BJ)": -0.31, "rev-vdW-DF2": -0.18, "RPBE": 0.51, "ωB97M-V": -0.17}, {"member": "fluorinated α-Al₂O₃(0001), with 10.2 F per nm²", "note": "F* + HI → I* + HF. H goes to a terminal F of the same Al atom. In r²SCAN+rVV10 this path's own products lie 0.2 eV above the saddle. It's on the prepared surface, which can rebuild to a lower form. Its own record lists a doubt.", "r²SCAN+rVV10": 0.1, "HSE06-D3(BJ)": 0.06, "rev-vdW-DF2": 0.2, "RPBE": 0.71, "ωB97M-V": 0.24}, {"member": "fluorinated α-Al₂O₃(0001), with 15.3 F per nm²", "note": "F* + HI → I* + HF. H goes to a bridging F of the same Al atom. A learned potential found a lower route with no saddle. Its own record lists a doubt.", "r²SCAN+rVV10": 3.5, "HSE06-D3(BJ)": 3.3, "rev-vdW-DF2": 3.45, "RPBE": 3.91, "ωB97M-V": 3.54}, {"member": "fluorinated β-Ga₂O₃(010), with 11.6 F per nm²", "note": "F* + HI → I* + HF. H goes to a terminal F that isn't bonded to that Ga atom. The H–F bond is already made at the path's start, and its forming may have a barrier. In r²SCAN+rVV10 this path's own products lie 0.3 eV above the saddle. Once the gas had left, the ligand moved to another atom. It's on the prepared surface, which can rebuild to a lower form. Only a later part of the step has a saddle."}, {"member": "α-AlF₃(01-12) at its fivefold site", "note": "F* + HI → I* + HF. H goes to a terminal F that isn't bonded to that Al atom. The path rises with no saddle."}, {"member": "α-AlF₃(01-12) at its sixfold site", "note": "F* + HI → I* + HF. H goes to a bridging F of the same Al atom. The path starts after a move of one of the surface's F, whose barrier is unknown. In r²SCAN+rVV10 this path's own products lie 0.2 eV above the saddle. Its own record lists a doubt.", "r²SCAN+rVV10": 0.28, "HSE06-D3(BJ)": 0.34, "rev-vdW-DF2": 0.3, "RPBE": 0.74, "ωB97M-V": 0.27}, {"member": "α-AlF₃(01-12) with one added AlF₃ unit", "note": "F* + HI → I* + HF. H goes to a terminal F of the same Al atom. Its own record lists a doubt.", "r²SCAN+rVV10": 0.71, "HSE06-D3(BJ)": 0.71, "rev-vdW-DF2": 0.75, "RPBE": 1.01, "ωB97M-V": 0.86}, {"member": "α-AlF₃(11-20)", "note": "F* + HI → I* + HF. H goes to a terminal F of the same Al atom. In r²SCAN+rVV10 this path's own products lie 0.5 eV above the saddle.", "r²SCAN+rVV10": -0.17, "HSE06-D3(BJ)": -0.16, "rev-vdW-DF2": -0.05, "RPBE": 0.41, "ωB97M-V": 0.01}, {"member": "α-cristobalite SiO₂(101) with 4.9 F per nm²", "note": "F* + HI → I* + HF. H goes to a terminal F of the same Si atom.", "r²SCAN+rVV10": 1.7, "CCSD(T) on a cluster": 2.03, "HSE06-D3(BJ)": 1.67, "rev-vdW-DF2": 1.64, "RPBE": 2.02, "ωB97M-V": 1.84}, {"member": "β-ZrF₄(100)", "note": "F* + HI → I* + HF. H goes to a terminal F of the same Zr atom. In r²SCAN+rVV10 this path's own products lie 0.3 eV above the saddle. In r²SCAN+rVV10 another proposed path, which wasn't followed, has a saddle 0.2 eV lower. Its own record lists a doubt.", "r²SCAN+rVV10": 0.06, "HSE06-D3(BJ)": 0.14, "rev-vdW-DF2": 0.19, "RPBE": 0.72, "ωB97M-V": 0.26}, {"member": "β-ZrF₄(100) with one added ZrF₄ unit", "note": "F* + HI → I* + HF. H goes to a terminal F that isn't bonded to that Zr atom. In r²SCAN+rVV10 this path's own products lie 0.6 eV above the saddle. Its starting surface lies 0.1 eV above its lowest form. Its own record lists a doubt. Its saddle is very loose, or another motion's.", "r²SCAN+rVV10": -0.16, "HSE06-D3(BJ)": -0.28, "rev-vdW-DF2": -0.16, "RPBE": 0.05, "ωB97M-V": -0.03}], "agreement": {"margin": 0.03, "all methods but RPBE and CCSD(T) on a cluster": {"on_each_member's_sign": {"agree": 15, "disagree": 1, "too_close_to_tell": 3}, "on_each_pair's_order": {"agree": 149, "disagree": 8, "too_close_to_tell": 14}}, "all methods": {"on_each_member's_sign": {"agree": 12, "disagree": 6, "too_close_to_tell": 1}, "on_each_pair's_order": {"agree": 141, "disagree": 17, "too_close_to_tell": 13}}, "HSE06-D3(BJ) against r²SCAN+rVV10": {"on_each_member's_sign": {"agree": 18, "disagree": 0, "too_close_to_tell": 1}, "on_each_pair's_order": {"agree": 158, "disagree": 3, "too_close_to_tell": 10}, "mean_difference": -0.0305, "mean_absolute_difference_as_percent_of_the_mean_size": 11.3, "mean_absolute_difference_in_changes_between_members_as_percent_of_their_mean_size": 10.0}, "rev-vdW-DF2 against r²SCAN+rVV10": {"on_each_member's_sign": {"agree": 17, "disagree": 0, "too_close_to_tell": 2}, "on_each_pair's_order": {"agree": 158, "disagree": 1, "too_close_to_tell": 12}, "mean_difference": 0.0816, "mean_absolute_difference_as_percent_of_the_mean_size": 16.1, "mean_absolute_difference_in_changes_between_members_as_percent_of_their_mean_size": 10.8}, "ωB97M-V against r²SCAN+rVV10": {"on_each_member's_sign": {"agree": 15, "disagree": 1, "too_close_to_tell": 3}, "on_each_pair's_order": {"agree": 157, "disagree": 3, "too_close_to_tell": 11}, "mean_difference": 0.117, "mean_absolute_difference_as_percent_of_the_mean_size": 20.4, "mean_absolute_difference_in_changes_between_members_as_percent_of_their_mean_size": 9.0}, "RPBE against r²SCAN+rVV10": {"on_each_member's_sign": {"agree": 12, "disagree": 6, "too_close_to_tell": 1}, "on_each_pair's_order": {"agree": 146, "disagree": 11, "too_close_to_tell": 14}, "mean_difference": 0.578, "mean_absolute_difference_as_percent_of_the_mean_size": 96.6, "mean_absolute_difference_in_changes_between_members_as_percent_of_their_mean_size": 30.4}, "CCSD(T) on a cluster against r²SCAN+rVV10": {"on_each_member's_sign": {"agree": 2, "disagree": 0}, "on_each_pair's_order": {"agree": 1, "disagree": 0}, "mean_difference": 0.33, "mean_absolute_difference_as_percent_of_the_mean_size": 19.7, "mean_absolute_difference_in_changes_between_members_as_percent_of_their_mean_size": 0.0}}}, {"quantity": "the adsorption energy, in eV", "methods_and_checks": [{"for": ["GaF₃(01-12) at its fivefold site", "HfF₄(100)", "InF₃(01-12)", "LaF₃(0001)", "LiF(100)", "amorphous AlOF", "amorphous Al₂O₃ with 7.2 F per nm²", "amorphous HfF₄", "amorphous HfO₂ with 6.7 F per nm²", "fluorinated bixbyite In₂O₃(111), with 3.4 F per nm²", "fluorinated monoclinic HfO₂(-111), with 18.3 F per nm²", "fluorinated monoclinic ZrO₂(-111), with 18.0 F per nm²", "fluorinated wurtzite ZnO(10-10), with 11.9 F per nm²", "fluorinated α-Al₂O₃(0001), with 10.2 F per nm²", "fluorinated α-Al₂O₃(0001), with 15.3 F per nm²", "fluorinated β-Ga₂O₃(010), with 11.6 F per nm²", "α-AlF₃(01-12) at its fivefold site", "α-AlF₃(01-12) at its sixfold site", "α-AlF₃(01-12) with one added AlF₃ unit", "α-AlF₃(11-20)", "β-ZrF₄(100)", "β-ZrF₄(100) with one added ZrF₄ unit"], "about": "A model of a step in thermal atomic layer etching. Materials and reagents are varied systematically, so this pair needn't be a known or workable etch. A star marks what is bound to the surface. Each gas is the one written molecule, though some would condense or form dimers, as those of Al and Ga do strongly. Plane-wave PAW DFT on slabs in the DFT code, with no zero-point terms. A learned potential proposed the structures, r²SCAN+rVV10 converged them, and any other method is a single point on those. This sort missed our check against the temperatures at which chlorosilanes begin to exchange Cl for F on fluoride powders, which tests only an order. Over 14 cases, the path's highest point over the free reagent in r²SCAN+rVV10 put 16 of 22 like pairs (73%) in the measured order, where the mark was 75% and chance gives 50%. No other reagent or sort of surface was tested. Si(CH₃)₄, which doesn't react, lay above SiCl₄ on 5 of the 5 fluorides that have both values, where the mark was 5 of 6. No single step's measured barrier was found. RPBE has no dispersion term, so can put a state that dispersion binds, as it does a large adsorbed molecule, far too high. The methods' agreement is therefore also counted without it. A search with twice the effort and another seed led DFT to a highest saddle or a product over 0.1 eV lower in 8 of 28 repeated cases (by up to 1.19 eV), and to another sort of outcome in 3. On bare oxides alone, it found a lower one in 4 of 7. "}, {"for": ["amorphous SiO₂ with 4.1 F per nm²", "α-cristobalite SiO₂(101) with 4.9 F per nm²"], "about": "A model of a step in thermal atomic layer etching. Materials and reagents are varied systematically, so this pair needn't be a known or workable etch. A star marks what is bound to the surface. Each gas is the one written molecule, though some would condense or form dimers, as those of Al and Ga do strongly. Plane-wave PAW DFT on slabs in the DFT code, with no zero-point terms. A learned potential proposed the structures, r²SCAN+rVV10 converged them, and any other method is a single point on those. This sort missed our check against the temperatures at which chlorosilanes begin to exchange Cl for F on fluoride powders, which tests only an order. Over 14 cases, the path's highest point over the free reagent in r²SCAN+rVV10 put 16 of 22 like pairs (73%) in the measured order, where the mark was 75% and chance gives 50%. No other reagent or sort of surface was tested. Si(CH₃)₄, which doesn't react, lay above SiCl₄ on 5 of the 5 fluorides that have both values, where the mark was 5 of 6. No single step's measured barrier was found. RPBE has no dispersion term, so can put a state that dispersion binds, as it does a large adsorbed molecule, far too high. The methods' agreement is therefore also counted without it. A value “on a cluster” is a hybrid's on the slab, corrected to the named method on a cluster that is cut from it, and so isn't independent of that hybrid's. A search with twice the effort and another seed led DFT to a highest saddle or a product over 0.1 eV lower in 8 of 28 repeated cases (by up to 1.19 eV), and to another sort of outcome in 3. On bare oxides alone, it found a lower one in 4 of 7. "}], "members": [{"member": "GaF₃(01-12) at its fivefold site", "note": "F* + HI → I* + HF. Its own record lists a doubt.", "r²SCAN+rVV10": -0.99, "HSE06-D3(BJ)": -0.9, "rev-vdW-DF2": -0.83, "RPBE": -0.17, "ωB97M-V": -0.9}, {"member": "HfF₄(100)", "note": "F* + HI → I* + HF. Its own record lists a doubt.", "r²SCAN+rVV10": -0.67, "HSE06-D3(BJ)": -0.62, "rev-vdW-DF2": -0.48, "RPBE": 0.23, "ωB97M-V": -0.66}, {"member": "InF₃(01-12)", "note": "F* + HI → I* + HF.", "r²SCAN+rVV10": -0.44, "HSE06-D3(BJ)": -0.4, "rev-vdW-DF2": -0.37, "RPBE": 0.13, "ωB97M-V": -0.38}, {"member": "LaF₃(0001)", "note": "F* + HI → I* + HF. Its own record lists a doubt.", "r²SCAN+rVV10": -0.38, "HSE06-D3(BJ)": -0.47, "rev-vdW-DF2": -0.25, "RPBE": 0.2, "ωB97M-V": -0.28}, {"member": "LiF(100)", "note": "F* + HI → I* + HF. Once the gas had left, the ligand moved to another atom. Its own record lists a doubt.", "r²SCAN+rVV10": -0.26, "HSE06-D3(BJ)": -0.38, "rev-vdW-DF2": -0.21, "RPBE": 0.06, "ωB97M-V": -0.17}, {"member": "amorphous AlOF", "note": "F* + HI → I* + HF. Its starting surface lies 0.2 eV above its lowest form. Its own record lists a doubt.", "r²SCAN+rVV10": -0.7, "HSE06-D3(BJ)": -0.77, "rev-vdW-DF2": -0.59, "RPBE": -0.06, "ωB97M-V": -0.61}, {"member": "amorphous Al₂O₃ with 7.2 F per nm²", "note": "F* + HI → I* + HF. It's on the prepared surface, which can rebuild to a lower form. Its own record lists a doubt.", "r²SCAN+rVV10": -0.58, "HSE06-D3(BJ)": -0.66, "rev-vdW-DF2": -0.52, "RPBE": -0.15, "ωB97M-V": -0.56}, {"member": "amorphous HfF₄", "note": "F* + HI → I* + HF. Its own record lists a doubt.", "r²SCAN+rVV10": -0.49, "HSE06-D3(BJ)": -0.48, "rev-vdW-DF2": -0.34, "RPBE": 0.23, "ωB97M-V": -0.46}, {"member": "amorphous HfO₂ with 6.7 F per nm²", "note": "F* + HI → I* + HF. The whole face can rebuild to a lower form. Its starting surface lies 0.2 eV above its lowest form. Its own record lists a doubt.", "r²SCAN+rVV10": -0.61, "HSE06-D3(BJ)": -0.72, "rev-vdW-DF2": -0.5, "RPBE": 0.07, "ωB97M-V": -0.64}, {"member": "amorphous SiO₂ with 4.1 F per nm²", "note": "F* + HI → I* + HF. It's on the prepared surface, which can rebuild to a lower form. Its own record lists a doubt.", "r²SCAN+rVV10": -0.3, "CCSD(T) on a cluster": -0.31, "HSE06-D3(BJ)": -0.39, "rev-vdW-DF2": -0.21, "RPBE": 0.42, "ωB97M-V": -0.33}, {"member": "fluorinated bixbyite In₂O₃(111), with 3.4 F per nm²", "note": "F* + HI → I* + HF. Its own record lists a doubt.", "r²SCAN+rVV10": -0.63, "HSE06-D3(BJ)": -0.7, "rev-vdW-DF2": -0.53, "RPBE": -0.05, "ωB97M-V": -0.61}, {"member": "fluorinated monoclinic HfO₂(-111), with 18.3 F per nm²", "note": "F* + HI → I* + HF. It's on the prepared surface, which can rebuild to a lower form. Its own record lists a doubt.", "r²SCAN+rVV10": -0.38, "HSE06-D3(BJ)": -0.46, "rev-vdW-DF2": -0.27, "RPBE": 0.28, "ωB97M-V": -0.41}, {"member": "fluorinated monoclinic ZrO₂(-111), with 18.0 F per nm²", "note": "F* + HI → I* + HF. It's on the prepared surface, which can rebuild to a lower form. Its own record lists a doubt.", "r²SCAN+rVV10": -0.39, "HSE06-D3(BJ)": -0.48, "rev-vdW-DF2": -0.29, "RPBE": 0.28, "ωB97M-V": -0.41}, {"member": "fluorinated wurtzite ZnO(10-10), with 11.9 F per nm²", "note": "F* + HI → I* + HF. It's on the prepared surface, which can rebuild to a lower form. Its own record lists a doubt.", "r²SCAN+rVV10": -0.44, "HSE06-D3(BJ)": -0.41, "rev-vdW-DF2": -0.29, "RPBE": 0.34, "ωB97M-V": -0.36}, {"member": "fluorinated α-Al₂O₃(0001), with 10.2 F per nm²", "note": "F* + HI → I* + HF. It's on the prepared surface, which can rebuild to a lower form. Its own record lists a doubt.", "r²SCAN+rVV10": -0.34, "HSE06-D3(BJ)": -0.37, "rev-vdW-DF2": -0.23, "RPBE": 0.25, "ωB97M-V": -0.34}, {"member": "fluorinated α-Al₂O₃(0001), with 15.3 F per nm²", "note": "F* + HI → I* + HF. Its own record lists a doubt.", "r²SCAN+rVV10": -0.16, "HSE06-D3(BJ)": -0.24, "rev-vdW-DF2": -0.14, "RPBE": 0.08, "ωB97M-V": -0.17}, {"member": "fluorinated β-Ga₂O₃(010), with 11.6 F per nm²", "note": "F* + HI → I* + HF. Once the gas had left, the ligand moved to another atom. It's on the prepared surface, which can rebuild to a lower form. Its own record lists a doubt. Its path starts with one bond already parted, for which no saddle was located.", "r²SCAN+rVV10": -0.77, "HSE06-D3(BJ)": -0.77, "rev-vdW-DF2": -0.67, "RPBE": -0.16, "ωB97M-V": -0.68}, {"member": "α-AlF₃(01-12) at its fivefold site", "note": "F* + HI → I* + HF. Its own record lists a doubt.", "r²SCAN+rVV10": -0.84, "HSE06-D3(BJ)": -0.82, "rev-vdW-DF2": -0.7, "RPBE": -0.12, "ωB97M-V": -0.8}, {"member": "α-AlF₃(01-12) at its sixfold site", "note": "F* + HI → I* + HF. Its own record lists a doubt.", "r²SCAN+rVV10": -0.84, "HSE06-D3(BJ)": -0.82, "rev-vdW-DF2": -0.7, "RPBE": -0.12, "ωB97M-V": -0.8}, {"member": "α-AlF₃(01-12) with one added AlF₃ unit", "note": "F* + HI → I* + HF. Its own record lists a doubt.", "r²SCAN+rVV10": -0.84, "HSE06-D3(BJ)": -0.82, "rev-vdW-DF2": -0.7, "RPBE": -0.11, "ωB97M-V": -0.8}, {"member": "α-AlF₃(11-20)", "note": "F* + HI → I* + HF.", "r²SCAN+rVV10": -0.62, "HSE06-D3(BJ)": -0.62, "rev-vdW-DF2": -0.5, "RPBE": -0.04, "ωB97M-V": -0.58}, {"member": "α-cristobalite SiO₂(101) with 4.9 F per nm²", "note": "F* + HI → I* + HF.", "r²SCAN+rVV10": -0.25, "CCSD(T) on a cluster": -0.24, "HSE06-D3(BJ)": -0.3, "rev-vdW-DF2": -0.2, "RPBE": 0.11, "ωB97M-V": -0.25}, {"member": "β-ZrF₄(100)", "note": "F* + HI → I* + HF. Its own record lists a doubt.", "r²SCAN+rVV10": -0.61, "HSE06-D3(BJ)": -0.59, "rev-vdW-DF2": -0.43, "RPBE": 0.29, "ωB97M-V": -0.6}, {"member": "β-ZrF₄(100) with one added ZrF₄ unit", "note": "F* + HI → I* + HF. Its starting surface lies 0.1 eV above its lowest form. Its own record lists a doubt.", "r²SCAN+rVV10": -0.59, "HSE06-D3(BJ)": -0.57, "rev-vdW-DF2": -0.4, "RPBE": 0.32, "ωB97M-V": -0.56}], "agreement": {"margin": 0.03, "all methods but RPBE and CCSD(T) on a cluster": {"on_each_member's_sign": {"agree": 24, "disagree": 0}, "on_each_pair's_order": {"agree": 213, "disagree": 15, "too_close_to_tell": 48}}, "all methods": {"on_each_member's_sign": {"agree": 9, "disagree": 15}, "on_each_pair's_order": {"agree": 158, "disagree": 71, "too_close_to_tell": 47}}, "HSE06-D3(BJ) against r²SCAN+rVV10": {"on_each_member's_sign": {"agree": 24, "disagree": 0}, "on_each_pair's_order": {"agree": 231, "disagree": 10, "too_close_to_tell": 35}, "mean_difference": -0.0267, "mean_absolute_difference_as_percent_of_the_mean_size": 9.8, "mean_absolute_difference_in_changes_between_members_as_percent_of_their_mean_size": 26.9}, "rev-vdW-DF2 against r²SCAN+rVV10": {"on_each_member's_sign": {"agree": 24, "disagree": 0}, "on_each_pair's_order": {"agree": 236, "disagree": 2, "too_close_to_tell": 38}, "mean_difference": 0.115, "mean_absolute_difference_as_percent_of_the_mean_size": 21.1, "mean_absolute_difference_in_changes_between_members_as_percent_of_their_mean_size": 20.3}, "ωB97M-V against r²SCAN+rVV10": {"on_each_member's_sign": {"agree": 24, "disagree": 0}, "on_each_pair's_order": {"agree": 237, "disagree": 4, "too_close_to_tell": 35}, "mean_difference": 0.0317, "mean_absolute_difference_as_percent_of_the_mean_size": 7.6, "mean_absolute_difference_in_changes_between_members_as_percent_of_their_mean_size": 19.3}, "RPBE against r²SCAN+rVV10": {"on_each_member's_sign": {"agree": 9, "disagree": 15}, "on_each_pair's_order": {"agree": 174, "disagree": 59, "too_close_to_tell": 43}, "mean_difference": 0.643, "mean_absolute_difference_as_percent_of_the_mean_size": 117.6, "mean_absolute_difference_in_changes_between_members_as_percent_of_their_mean_size": 77.0}, "CCSD(T) on a cluster against r²SCAN+rVV10": {"on_each_member's_sign": {"agree": 2, "disagree": 0}, "on_each_pair's_order": {"agree": 1, "disagree": 0}, "mean_difference": 0.0, "mean_absolute_difference_as_percent_of_the_mean_size": 3.6, "mean_absolute_difference_in_changes_between_members_as_percent_of_their_mean_size": 40.0}}}, {"quantity": "the reaction energy, in eV", "methods_and_checks": [{"for": ["GaF₃(01-12) at its fivefold site", "HfF₄(100)", "InF₃(01-12)", "LaF₃(0001)", "LiF(100)", "ScF₃(100) at its fivefold site", "amorphous AlOF", "amorphous Al₂O₃ with 7.2 F per nm²", "amorphous HfF₄", "amorphous HfO₂ with 6.7 F per nm²", "fluorinated bixbyite In₂O₃(111), with 3.4 F per nm²", "fluorinated monoclinic HfO₂(-111), with 18.3 F per nm²", "fluorinated monoclinic ZrO₂(-111), with 18.0 F per nm²", "fluorinated wurtzite ZnO(10-10), with 11.9 F per nm²", "fluorinated α-Al₂O₃(0001), with 10.2 F per nm²", "fluorinated α-Al₂O₃(0001), with 15.3 F per nm²", "fluorinated β-Ga₂O₃(010), with 11.6 F per nm²", "α-AlF₃(01-12) at its fivefold site", "α-AlF₃(01-12) at its sixfold site", "α-AlF₃(01-12) with one added AlF₃ unit", "α-AlF₃(11-20)", "β-ZrF₄(100)", "β-ZrF₄(100) with one added ZrF₄ unit"], "about": "A model of a step in thermal atomic layer etching. Materials and reagents are varied systematically, so this pair needn't be a known or workable etch. A star marks what is bound to the surface. Each gas is the one written molecule, though some would condense or form dimers, as those of Al and Ga do strongly. Plane-wave PAW DFT on slabs in the DFT code, with no zero-point terms. A learned potential proposed the structures, r²SCAN+rVV10 converged them, and any other method is a single point on those. This sort missed our check against the temperatures at which chlorosilanes begin to exchange Cl for F on fluoride powders, which tests only an order. Over 14 cases, the path's highest point over the free reagent in r²SCAN+rVV10 put 16 of 22 like pairs (73%) in the measured order, where the mark was 75% and chance gives 50%. No other reagent or sort of surface was tested. Si(CH₃)₄, which doesn't react, lay above SiCl₄ on 5 of the 5 fluorides that have both values, where the mark was 5 of 6. No single step's measured barrier was found. RPBE has no dispersion term, so can put a state that dispersion binds, as it does a large adsorbed molecule, far too high. The methods' agreement is therefore also counted without it. A search with twice the effort and another seed led DFT to a highest saddle or a product over 0.1 eV lower in 8 of 28 repeated cases (by up to 1.19 eV), and to another sort of outcome in 3. On bare oxides alone, it found a lower one in 4 of 7. "}, {"for": ["amorphous SiO₂ with 4.1 F per nm²", "α-cristobalite SiO₂(101) with 4.9 F per nm²"], "about": "A model of a step in thermal atomic layer etching. Materials and reagents are varied systematically, so this pair needn't be a known or workable etch. A star marks what is bound to the surface. Each gas is the one written molecule, though some would condense or form dimers, as those of Al and Ga do strongly. Plane-wave PAW DFT on slabs in the DFT code, with no zero-point terms. A learned potential proposed the structures, r²SCAN+rVV10 converged them, and any other method is a single point on those. This sort missed our check against the temperatures at which chlorosilanes begin to exchange Cl for F on fluoride powders, which tests only an order. Over 14 cases, the path's highest point over the free reagent in r²SCAN+rVV10 put 16 of 22 like pairs (73%) in the measured order, where the mark was 75% and chance gives 50%. No other reagent or sort of surface was tested. Si(CH₃)₄, which doesn't react, lay above SiCl₄ on 5 of the 5 fluorides that have both values, where the mark was 5 of 6. No single step's measured barrier was found. RPBE has no dispersion term, so can put a state that dispersion binds, as it does a large adsorbed molecule, far too high. The methods' agreement is therefore also counted without it. A value “on a cluster” is a hybrid's on the slab, corrected to the named method on a cluster that is cut from it, and so isn't independent of that hybrid's. A search with twice the effort and another seed led DFT to a highest saddle or a product over 0.1 eV lower in 8 of 28 repeated cases (by up to 1.19 eV), and to another sort of outcome in 3. On bare oxides alone, it found a lower one in 4 of 7. "}], "members": [{"member": "GaF₃(01-12) at its fivefold site", "note": "F* + HI → I* + HF. The surface after is in the lowest form that was found with the ligand on that atom, and not the path's own. Its own record lists a doubt.", "r²SCAN+rVV10": -0.36, "rev-vdW-DF2": -0.4, "RPBE": -0.06, "HSE06-D3(BJ)": -0.49, "ωB97M-V": -0.36}, {"member": "HfF₄(100)", "note": "F* + HI → I* + HF. Its own record lists a doubt.", "r²SCAN+rVV10": 0.39, "HSE06-D3(BJ)": 0.22, "rev-vdW-DF2": 0.42, "RPBE": 0.6, "ωB97M-V": 0.38}, {"member": "InF₃(01-12)", "note": "F* + HI → I* + HF.", "r²SCAN+rVV10": -0.6, "HSE06-D3(BJ)": -0.82, "rev-vdW-DF2": -0.66, "RPBE": -0.44, "ωB97M-V": -0.6}, {"member": "LaF₃(0001)", "note": "F* + HI → I* + HF. Its own record lists a doubt.", "r²SCAN+rVV10": -0.15, "HSE06-D3(BJ)": -0.43, "rev-vdW-DF2": -0.05, "RPBE": 0.17, "ωB97M-V": -0.23}, {"member": "LiF(100)", "note": "F* + HI → I* + HF. Once the gas had left, the ligand moved to another atom. Its own record lists a doubt.", "r²SCAN+rVV10": 0.48, "HSE06-D3(BJ)": 0.12, "rev-vdW-DF2": 0.57, "RPBE": 0.62, "ωB97M-V": 0.41}, {"member": "ScF₃(100) at its fivefold site", "note": "F* + HI → I* + HF. Its own record lists a doubt.", "r²SCAN+rVV10": 0.0, "HSE06-D3(BJ)": -0.1, "rev-vdW-DF2": 0.13, "RPBE": 0.36, "ωB97M-V": -0.05}, {"member": "amorphous AlOF", "note": "F* + HI → I* + HF. The surfaces before and after are each in the lowest form that was found with the ligand on that atom, and not the path's own. In that form, 1 of the surface's own O has changed site. That state's energy includes this, on which the methods can differ much. Any moves count from a rebuilt surface, 0.21 eV below the prepared one in r²SCAN+rVV10, in which the Al atom has 4 F and 2 O as neighbours. An O and an F have also traded sites about 5 Å from that atom, which gives 0.05 eV of that gain. Its own record lists a doubt.", "r²SCAN+rVV10": 0.37, "rev-vdW-DF2": 0.43, "RPBE": 0.61, "HSE06-D3(BJ)": 0.11, "ωB97M-V": 0.34}, {"member": "amorphous Al₂O₃ with 7.2 F per nm²", "note": "F* + HI → I* + HF. It's on the prepared surface, which can rebuild to a lower form. Its own record lists a doubt.", "r²SCAN+rVV10": 0.37, "HSE06-D3(BJ)": 0.14, "rev-vdW-DF2": 0.38, "RPBE": 0.46, "ωB97M-V": 0.32}, {"member": "amorphous HfF₄", "note": "F* + HI → I* + HF. Its own record lists a doubt.", "r²SCAN+rVV10": 0.3, "HSE06-D3(BJ)": 0.15, "rev-vdW-DF2": 0.37, "RPBE": 0.58, "ωB97M-V": 0.3}, {"member": "amorphous HfO₂ with 6.7 F per nm²", "note": "F* + HI → I* + HF. The whole face can rebuild to a lower form. The surfaces before and after are each in the lowest form that was found with the ligand on that atom, and not the path's own. Any moves count from a rebuilt surface, 0.21 eV below the prepared one in r²SCAN+rVV10, in which the Hf atom has 5 F and 1 O as neighbours. An O and an F beside that atom have traded sites. Its own record lists a doubt.", "r²SCAN+rVV10": 0.29, "rev-vdW-DF2": 0.28, "RPBE": 0.39, "HSE06-D3(BJ)": -0.03, "ωB97M-V": 0.26}, {"member": "amorphous SiO₂ with 4.1 F per nm²", "note": "F* + HI → I* + HF. It's on the prepared surface, which can rebuild to a lower form. Its own record lists a doubt.", "r²SCAN+rVV10": 0.81, "CCSD(T) on a cluster": 0.84, "HSE06-D3(BJ)": 0.63, "rev-vdW-DF2": 0.74, "RPBE": 0.73, "ωB97M-V": 0.78}, {"member": "fluorinated bixbyite In₂O₃(111), with 3.4 F per nm²", "note": "F* + HI → I* + HF. Its own record lists a doubt. ", "r²SCAN+rVV10": -0.63, "HSE06-D3(BJ)": -0.97, "rev-vdW-DF2": -0.6, "RPBE": -0.32, "ωB97M-V": -0.67}, {"member": "fluorinated monoclinic HfO₂(-111), with 18.3 F per nm²", "note": "F* + HI → I* + HF. It's on the prepared surface, which can rebuild to a lower form. Its own record lists a doubt.", "r²SCAN+rVV10": 0.66, "HSE06-D3(BJ)": 0.38, "rev-vdW-DF2": 0.65, "RPBE": 0.86, "ωB97M-V": 0.6}, {"member": "fluorinated monoclinic ZrO₂(-111), with 18.0 F per nm²", "note": "F* + HI → I* + HF. It's on the prepared surface, which can rebuild to a lower form. Its own record lists a doubt.", "r²SCAN+rVV10": 0.57, "HSE06-D3(BJ)": 0.33, "rev-vdW-DF2": 0.57, "RPBE": 0.79, "ωB97M-V": 0.59}, {"member": "fluorinated wurtzite ZnO(10-10), with 11.9 F per nm²", "note": "F* + HI → I* + HF. It's on the prepared surface, which can rebuild to a lower form. The surface after is in the lowest form that was found with the ligand on that atom, and not the path's own. r²SCAN+rVV10 chose that product, and in RPBE the path's own is lower. Its own record lists a doubt.", "r²SCAN+rVV10": -0.89, "rev-vdW-DF2": -0.83, "RPBE": -0.53, "HSE06-D3(BJ)": -1.11, "ωB97M-V": -0.87}, {"member": "fluorinated α-Al₂O₃(0001), with 10.2 F per nm²", "note": "F* + HI → I* + HF. It's on the prepared surface, which can rebuild to a lower form. Its own record lists a doubt.", "r²SCAN+rVV10": 0.28, "HSE06-D3(BJ)": 0.04, "rev-vdW-DF2": 0.29, "RPBE": 0.38, "ωB97M-V": 0.24}, {"member": "fluorinated α-Al₂O₃(0001), with 15.3 F per nm²", "note": "F* + HI → I* + HF. Its own record lists a doubt.", "r²SCAN+rVV10": 1.92, "HSE06-D3(BJ)": 1.54, "rev-vdW-DF2": 1.84, "RPBE": 2.09, "ωB97M-V": 1.78}, {"member": "fluorinated β-Ga₂O₃(010), with 11.6 F per nm²", "note": "F* + HI → I* + HF. It's on the prepared surface, which can rebuild to a lower form. The surface after is in the lowest form that was found with the ligand on that atom, and not the path's own. Its own record lists a doubt.", "r²SCAN+rVV10": -0.74, "rev-vdW-DF2": -0.75, "RPBE": -0.49, "HSE06-D3(BJ)": -1.01, "ωB97M-V": -0.72}, {"member": "α-AlF₃(01-12) at its fivefold site", "note": "F* + HI → I* + HF. Its own record lists a doubt. With 1 I, that I has taken the place of a neighbouring Al's terminal F, and only leans over to the reacting Al. ", "r²SCAN+rVV10": 0.54, "HSE06-D3(BJ)": 0.36, "rev-vdW-DF2": 0.54, "RPBE": 0.76, "ωB97M-V": 0.49}, {"member": "α-AlF₃(01-12) at its sixfold site", "note": "F* + HI → I* + HF. Its own record lists a doubt.", "r²SCAN+rVV10": 0.51, "HSE06-D3(BJ)": 0.31, "rev-vdW-DF2": 0.51, "RPBE": 0.65, "ωB97M-V": 0.45}, {"member": "α-AlF₃(01-12) with one added AlF₃ unit", "note": "F* + HI → I* + HF. Its own record lists a doubt.", "r²SCAN+rVV10": 0.5, "HSE06-D3(BJ)": 0.33, "rev-vdW-DF2": 0.5, "RPBE": 0.47, "ωB97M-V": 0.46}, {"member": "α-AlF₃(11-20)", "note": "F* + HI → I* + HF.", "r²SCAN+rVV10": 0.36, "HSE06-D3(BJ)": 0.18, "rev-vdW-DF2": 0.38, "RPBE": 0.57, "ωB97M-V": 0.3}, {"member": "α-cristobalite SiO₂(101) with 4.9 F per nm²", "note": "F* + HI → I* + HF.", "r²SCAN+rVV10": 0.75, "CCSD(T) on a cluster": 0.77, "HSE06-D3(BJ)": 0.54, "rev-vdW-DF2": 0.68, "RPBE": 0.77, "ωB97M-V": 0.71}, {"member": "β-ZrF₄(100)", "note": "F* + HI → I* + HF. Its own record lists a doubt.", "r²SCAN+rVV10": 0.37, "HSE06-D3(BJ)": 0.22, "rev-vdW-DF2": 0.41, "RPBE": 0.6, "ωB97M-V": 0.42}, {"member": "β-ZrF₄(100) with one added ZrF₄ unit", "note": "F* + HI → I* + HF. The surfaces before and after are each in the lowest form that was found with the ligand on that atom, and not the path's own. In that form, 1 of the surface's own F has gone to a new site, and that state's energy includes this, on which the methods can differ much. Any moves count from a rebuilt surface, 0.06 eV below the prepared one in r²SCAN+rVV10, in which the Zr atom has 6 F as neighbours. r²SCAN+rVV10 chose those forms, and in rev-vdW-DF2, RPBE and HSE06-D3(BJ) the path's own starting surface is lower, and in RPBE the path's own product is lower. Its own record lists a doubt. In the surface's settled form a ligand bridges two atoms.", "r²SCAN+rVV10": 0.28, "rev-vdW-DF2": 0.24, "RPBE": 0.24, "HSE06-D3(BJ)": 0.03, "ωB97M-V": 0.31}], "agreement": {"margin": 0.03, "all methods but RPBE and CCSD(T) on a cluster": {"on_each_member's_sign": {"agree": 22, "disagree": 1, "too_close_to_tell": 2}, "on_each_pair's_order": {"agree": 257, "disagree": 10, "too_close_to_tell": 33}}, "all methods": {"on_each_member's_sign": {"agree": 21, "disagree": 2, "too_close_to_tell": 2}, "on_each_pair's_order": {"agree": 240, "disagree": 21, "too_close_to_tell": 39}}, "rev-vdW-DF2 against r²SCAN+rVV10": {"on_each_member's_sign": {"agree": 24, "disagree": 0, "too_close_to_tell": 1}, "on_each_pair's_order": {"agree": 273, "disagree": 0, "too_close_to_tell": 27}, "mean_difference": 0.0104, "mean_absolute_difference_as_percent_of_the_mean_size": 7.9, "mean_absolute_difference_in_changes_between_members_as_percent_of_their_mean_size": 10.1}, "HSE06-D3(BJ) against r²SCAN+rVV10": {"on_each_member's_sign": {"agree": 22, "disagree": 0, "too_close_to_tell": 3}, "on_each_pair's_order": {"agree": 265, "disagree": 4, "too_close_to_tell": 31}, "mean_difference": -0.228, "mean_absolute_difference_as_percent_of_the_mean_size": 43.5, "mean_absolute_difference_in_changes_between_members_as_percent_of_their_mean_size": 13.2}, "ωB97M-V against r²SCAN+rVV10": {"on_each_member's_sign": {"agree": 24, "disagree": 0, "too_close_to_tell": 1}, "on_each_pair's_order": {"agree": 268, "disagree": 0, "too_close_to_tell": 32}, "mean_difference": -0.0296, "mean_absolute_difference_as_percent_of_the_mean_size": 7.8, "mean_absolute_difference_in_changes_between_members_as_percent_of_their_mean_size": 7.4}, "RPBE against r²SCAN+rVV10": {"on_each_member's_sign": {"agree": 23, "disagree": 1, "too_close_to_tell": 1}, "on_each_pair's_order": {"agree": 254, "disagree": 11, "too_close_to_tell": 35}, "mean_difference": 0.179, "mean_absolute_difference_as_percent_of_the_mean_size": 36.4, "mean_absolute_difference_in_changes_between_members_as_percent_of_their_mean_size": 22.2}, "CCSD(T) on a cluster against r²SCAN+rVV10": {"on_each_member's_sign": {"agree": 2, "disagree": 0}, "on_each_pair's_order": {"agree": 1, "disagree": 0}, "mean_difference": 0.025, "mean_absolute_difference_as_percent_of_the_mean_size": 3.2, "mean_absolute_difference_in_changes_between_members_as_percent_of_their_mean_size": 16.7}}}]}